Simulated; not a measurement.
{"formula": "RaPbSe2", "space_group": "Pmm2", "property": "relaxed structure and formation energy", "method": {"name": "r²SCAN+rVV10", "program": "dft", "known_error": "On compounds with a large volume per atom in our tests, it missed measured formation enthalpies by 0.06 eV per atom and volumes by 1.7% on average."}, "notes": ["A learned potential took the relaxation's first steps, and DFT finished it. No distortion of lower symmetry was looked for, except any that an order of spins or orbitals brings, so the crystal may be unstable against one.", "The values with spin–orbit coupling rest on a further run, with no atom moved. All the others leave it out. In our tests on four compounds of Pb, formation energies lay 0.12 eV per atom below measured enthalpies on average without the coupling, and 0.03 below with it.", "The hull is built from a list of measured and predicted phases of these elements, in the same method. Most of those were relaxed by a learned potential and then loosely by DFT, which in a few left the potential's cell as it was.", "Without spin–orbit coupling, which lowers free atoms of Tl, Pb, Bi and Po, the cohesive energy is too high.", "A label such as Se1 counts that element's sites, in the structure's order.", "The formation energy is relative to bcc Ra, fcc Pb and trigonal Se.", "Our list of phases has no other structure of this formula, so none was compared.", "Nearly all the compounds of Ra from which the hull is built are copies of like elements' compounds, so a missing competing phase is likelier than usual.", "Radium has no stable isotope, so this crystal is radioactive.", "Without spin–orbit coupling, the gap in r²SCAN+rVV10 of a compound of Pb, Bi or Po can be far wider than the real one, as it is in PbTe and Bi₂Te₃.", "With spin–orbit coupling a gap in r²SCAN+rVV10 is usually too narrow, so it needn't be nearer the real one than the gap without."], "structure": {"cell": {"a": 4.563, "b": 6.452, "c": 4.782}, "sites": [["Ra", "1a", 0, 0, 0], ["Pb", "1d", 0.5, 0.5, 0.4849], ["Se", "1b", 0, 0.5, 0.103], ["Se", "1c", 0.5, 0, 0.4995]], "relaxed_in": "r²SCAN+rVV10", "before_relaxation": {"source": "a guess, made by putting other elements into another crystal's structure, with its cell estimated from like compounds, by learned potentials and a fit to DFT's volumes", "space_group": "Pmm2", "cell": {"a": 4.677, "b": 6.506, "c": 4.821}, "sites": [["Ra", "1a", 0, 0, 0], ["Pb", "1d", 0.5, 0.5, 0.488], ["Se", "1b", 0, 0.5, 0.1308], ["Se", "1c", 0.5, 0, 0.4999]]}}, "values": {"formation_energy_eV_per_atom": -1.41, "energy_above_hull_meV_per_atom": 51, "cohesive_energy_eV_per_atom": 3.95, "band_gap_eV": 1.4, "gap_is_direct": false, "least_direct_gap_eV": 1.41, "density_g_per_cm3": 6.97, "volume_Å3_per_atom": 35.2, "magnetic_order": "none", "formation_energy_with_spin_orbit_eV_per_atom": -1.364, "band_gap_with_spin_orbit_eV": 0.75, "least_direct_gap_with_spin_orbit_eV": 0.75, "dimensions_of_bonding": 3, "is_polar": true, "nearest_neighbours_Å": {"Pb–Se": 2.92, "Ra–Se": 3.26}, "neighbours": {"Ra": "6 Se (2 at 3.26, 2 at 3.30 and 2 at 3.31 Å) [RaSe₆ octahedron, angles 84 to 96°]", "Pb": "4 Se (2 at 2.92 and 2 at 3.23 Å) [PbSe₄, with angles of 91, 103 and 178°; 2 more Se at 3.73 Å]", "Se1": "2 Pb at 2.92 Å (103° apart) and 2 Ra at 3.26 Å", "Se2": "2 Pb at 3.23 Å and 4 Ra (2 at 3.30 and 2 at 3.31 Å)"}, "lowest_mixture_of_other_formulas": [{"formula": "PbSe", "space_group": "Fm-3m", "share_of_atoms": 0.5, "formation_energy_eV_per_atom": -0.669, "structure_is_from": "the Materials Project"}, {"formula": "RaSe", "space_group": "Fm-3m", "share_of_atoms": 0.5, "formation_energy_eV_per_atom": -2.251, "structure_is_by_analogy": true}], "energy_above_that_mixture_meV_per_atom": 51}, "notes_on_the_results": {"notes": ["Through its 6 Se, Ra shares edges with 4 Ra and 4 Pb, and corners with 6 Ra (Ra–Se–Ra 163 to 180°) and 4 Pb. Through its 4 Se, Pb shares edges with 4 Ra, and corners with 4 Ra and 4 Pb (Pb–Se–Pb 103 to 178°).", "The relaxed crystal is itself among the listed phases, one built by analogy with a form of BaPbSe₂.", "No moments survive from a start with parallel spins.", "The band gap is indirect, from a point near k = (0.05, 0.5, 0.5) to the zone-boundary point k = (0, 0.5, 0.5). At their nearest, the two edges' k-points lie 0.07 Å⁻¹ apart. The least direct gap lies at the zone-boundary point k = (0, 0.5, 0.5). Here k is in the reciprocal axes of the conventional cell."]}, "run_times": {"relaxation_and_ground_state": ["The learned potential PET-MAD, first guess at the structure, which DFT may not use (4 atoms): 15 s on 4 vCPUs (AMD EPYC).", "r²SCAN+rVV10 single point, 2 runs (4 atoms): 12 s (54 k-points) and 29 s (72 k-points, spin-polarised) on 4 vCPUs (Intel Xeon).", "r²SCAN+rVV10 relaxation, 2 runs (4 atoms): 1.7 min (72 k-points, 10 steps) and 1.7 min (280 k-points, 6 steps) on 4 vCPUs (Intel Xeon).", "r²SCAN+rVV10 single point with band energies, 3 runs (4 atoms, 72 k-points): from 14 s (bands at 13 k-points) to 25 s (bands at 109 k-points) on 4 vCPUs (Intel Xeon), summing to 56 s.", "r²SCAN+rVV10+SOC single point with band energies (4 atoms, 54 k-points, bands at 11 k-points): 49 s on 4 vCPUs (Intel Xeon).", "r²SCAN+rVV10+SOC single point with band energies (4 atoms, 54 k-points, with a search for the band edges over many further k-points): 92 s on 16 vCPUs (Intel Xeon).", "Together these used 49 vCPU-minutes."]}}